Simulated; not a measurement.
{"formula": "KYbSe2", "space_group": "R-3m", "property": "altermagnetism and spin splitting", "method": {"name": "r²SCAN+rVV10", "program": "dft", "known_error": "Its classing of a given order agreed with a second analysis for all 137 antiferromagnets in our tests, so it is as sure as the calculated order and structure."}, "notes": ["These values belong to the calculated collinear order, which may well not be the real one, and another order would have others.", "The values leave out spin–orbit coupling.", "The remaining notes are on the crystal's structure and ground state.", "r²SCAN binds trivalent Yb too weakly, by about 0.6 eV for each Yb atom beyond its usual error, and divalent YbCl₂ by 0.4, in our tests against measurement. It also puts Yb's filled 4f levels too high, which narrows the gap of a compound of divalent Yb or closes it.", "r²SCAN+rVV10 can give a metal moments that are too large, or that the real one lacks, and can choose the wrong order."], "caution": "The crystal's structure or ground state is in some doubt; see the notes after the results.", "structure": {"cell": {"a": 4.158, "c": 22.481}, "sites": [["K", "3a", 0, 0, 0], ["Yb", "3b", 0, 0, 0.5], ["Se", "6c", 0, 0, 0.2346]], "relaxed_in": "r²SCAN+rVV10", "starting_structure": "a measured one from the Crystallography Open Database"}, "values": {"is_altermagnet": false, "largest_spin_moment_within_a_sphere_μB": 0.68}, "measured": ["Measured: ordered moment 0.58 μB (single crystal, for Yb, nuclear Schottky anomaly in zero-field heat capacity)."], "ground_state": {"method": "r²SCAN+rVV10", "program": "dft", "energy_above_hull_meV_per_atom": 0, "magnetic_order": "antiferromagnetic"}, "notes_on_the_results": {"notes": ["In the calculated order, spins are opposed in 2/3 of the Yb–Yb pairs at 4.16 Å. The real crystal's pattern can be another.", "It isn't an altermagnet, since a translation takes one spin's atoms to the other's, which makes the two spins' bands the same at every k-point. None of the orders that were searched is one.", "The remaining notes are on the crystal's structure and ground state.", "With an open 4f shell on Yb, the crystal may really have a gap: in our tests r²SCAN left none in NaYbS₂, to which HSE06 gave 2.2 eV."]}}